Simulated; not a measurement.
{"formula": "C5H10Cl3MoO2", "space_group": "P-1", "property": "refractive index and optical absorption", "method": {"name": "r²SCAN+rVV10 by independent particles, moved to HSE06's gap, without excitons, local fields, phonons or spin–orbit coupling", "program": "dft", "known_error": "We have no test on magnets, and in our tests on 54 other crystals with direct gaps over 1.2 eV, it missed the refractive index measured below the gap by 3% on average."}, "notes": ["In a magnet one shift for all transitions is crude, and those within an ion's own shell, which colour many such crystals, are missing.", "The onsets share the error of HSE06's gap. In our one test on a magnet of a 4d or 5d metal HSE06's gap was about 2 eV wider than the measured one, and in 44 magnetic insulators of 3d metals it missed by 0.7 eV on average.", "The remaining notes are on the crystal's structure and ground state.", "Without a U, the gap in r²SCAN+rVV10 of a compound with moments on an open d shell can be several times too narrow.", "r²SCAN+rVV10 can choose the wrong magnetic order, or give one to a crystal that really has none."], "caution": "The crystal's structure or ground state is in some doubt; see the notes after the results.", "structure": {"cell": {"a": 6.89, "b": 8.693, "c": 9.075, "alpha": 90.86, "beta": 106.89, "gamma": 106.81}, "sites": [["Mo", "2i", 0.1277, 0.4405, 0.339], ["H", "2i", 0.0434, 0.0875, 0.9337], ["H", "2i", 0.0789, 0.0551, 0.7562], ["H", "2i", 0.2951, 0.1028, 0.2262], ["H", "2i", 0.3095, 0.9015, 0.4185], ["H", "2i", 0.337, 0.3522, 0.9988], ["H", "2i", 0.3694, 0.3331, 0.8143], ["H", "2i", 0.3505, 0.9783, 0.0973], ["H", "2i", 0.3917, 0.7832, 0.3065], ["H", "2i", 0.4328, 0.1972, 0.9501], ["H", "2i", 0.4556, 0.9314, 0.7254], ["C", "2i", 0.0656, 0.7682, 0.2314], ["C", "2i", 0.0961, 0.1521, 0.8428], ["C", "2i", 0.2946, 0.8641, 0.2981], ["C", "2i", 0.3221, 0.2653, 0.9048], ["C", "2i", 0.3741, 0.0121, 0.2189], ["O", "2i", -0.0015, 0.3797, 0.7591], ["O", "2i", 0.3494, 0.4976, 0.2907], ["Cl", "2i", 0.1146, 0.728, 0.8798], ["Cl", "2i", 0.1624, 0.2161, 0.4716], ["Cl", "2i", 0.2472, 0.6072, 0.5808]], "relaxed_in": "r²SCAN+rVV10", "starting_structure": "a measured one from the Crystallography Open Database"}, "values": {"refractive_index_at_long_wavelengths": 1.76, "electronic_permittivity": 3.08, "refractive_index_at_589_nm": 1.79, "refractive_index_at_589_nm_by_polarisation": {"at 14° from a": 1.75, "at 20° from c": 1.79, "at 34° from b": 1.85}, "birefringence_at_long_wavelengths": 0.085, "birefringence_at_589_nm": 0.098, "abbe_number": 26, "onset_of_direct_absorption_at_1_per_μm_eV": 3.23, "onset_above_band_gap_eV": 0.43, "onset_of_direct_absorption_at_10_per_μm_eV": 4.49, "direct_absorption_at_589_nm_per_μm": 0, "efficiency_of_an_ideal_solar_cell_0.5_μm_thick_by_direct_absorption_percent": 1.1}, "ground_state": {"method": "r²SCAN+rVV10", "program": "dft", "energy_above_hull_meV_per_atom": 73, "magnetic_order": "ferromagnetic", "kind_of_order_is_decided_in_this_method": false}, "notes_on_the_results": {"notes": ["Every transition is moved up by 1.30 eV, which makes the least direct gap 3.12 eV, as in HSE06. The band gap in HSE06 is 2.80 eV, and without a phonon or the flip of a spin nothing is absorbed between the two.", "The transition across r²SCAN+rVV10's least direct gap, at Γ, is forbidden or nearly so: its Kane energy 2|p|²/m is under 0.01 eV. The first transition at that point whose mean Kane energy is 1 eV or more lies 2.14 eV higher.", "Some polarisation reaches 1 per μm at 3.19 eV, and at 3.33 eV all of them do, a spread of 0.14 eV. The first polarisation lies nearly perpendicular to the ac plane and the last at 42° from c, 90° apart.", "Up to 10 eV, the mean ε₂, smoothed by 0.1 eV, has 5 peaks, of which the lowest in energy and the most prominent are 0.16 at 3.3 eV, 2.0 at 5.5 eV, 2.0 at 6.8 eV and 3.2 at 8.4 eV.", "Sunlight (AM1.5G) offers 3.1 mA/cm² above the band gap of 2.80 eV, of which a film 500 nm thick on a mirror, with no reflection at its front, absorbs 0.5 by direct transitions. With only the radiative loss of a perfect absorber with that gap, a film's efficiency would be 1.1%.", "The remaining notes are on the crystal's structure and ground state.", "The magnetic order is undecided, since the lowest states are too close to rank with confidence.", "The gap depends on the order: in r²SCAN+rVV10 and on the same k-points, another state, with opposed spins and no net moment, has a gap that is 0.07 eV wider."]}, "run_times": {"this_property": ["HSE06 single point with band energies (42 atoms, 18 k-points, bands at 6 k-points, spin-polarised): 60 s on 16 vCPUs (AMD EPYC).", "r²SCAN+rVV10 single point with independent-particle optics (42 atoms, 96 k-points, 24-point k-mesh for the optics, 201 bands, k·p interpolation between the k-points, spin-polarised): 91 s on 16 vCPUs (AMD EPYC).", "r²SCAN+rVV10 single point with independent-particle optics (42 atoms, 96 k-points, 1 k-point for the optics, 67 empty bands, spin-polarised): 90 s on 16 vCPUs (AMD EPYC).", "Together these used 64 vCPU-minutes."]}}